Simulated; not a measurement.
{"formula": "SrTiO3", "space_group": "Pm-3m", "property": "a dopant's or impurity's charge states, levels and formation energy", "of": {"defect": "Er on Ti's site"}, "series": ["Guests on Ti's site in SrTiO3 (Pm-3m)", "Er on Ti's site in different crystals"], "results": {"r²SCAN": {"method": {"name": "r²SCAN supercell at one k-point, searched from several starting structures in PBEsol, corrected for its size, and set against HSE06's band edges, with the energies of the states that are stable or nearly so from a larger supercell of 130 atoms, with the 4f electrons of Er held in the core, as many as Er³⁺ has", "program": "VASP 6.6.1 for the supercells and the alignment of the band edges, and our DFT code for the host's permittivities, gap in HSE06 and competing phases, with our own scripts for the search, the relaxations and the size correction", "known_error": "As it's run here, 23 levels of single acceptors were 0.20 eV from measured ones on average, or 48% of their mean depth, and mostly too deep. It gave no value for 1 more, which may be the harder ones. The tests of the method as it's run here weren't blind: the calculation, and our rules for which values count, were refined after results on those cases had been seen, though nothing was fitted to them. With earlier builds and no larger supercell, a blind test missed our pass mark on 15 acceptors, whose depths were 0.20 eV from measured ones on average (75% of the mean depth), and mostly too large. Any level at which the 4f shell of Er gains or loses an electron is missing, and so is any charge that needs one. Formation energies were checked only for 8 interstitial 3d metals in Si, and were 0.43 eV (16%) from measured ones on average, and mostly too low.", "formation_energies": "They are VASP's, all raised by 0.57 eV, which is our DFT code's difference from it on single points at a charge of −1, each with its own elements. That is because VASP's PAW files here are lighter. At a charge of +1 the shifted energy still lies about 0.14 eV above our DFT code's. The codes' difference can change with the guest's valence and bonds, so at another charge most of that shift may not apply."}, "values": {"host_band_gap_in_HSE06_eV": 3.33, "stable_charges": [1, -1], "transition_levels": [{"charges": "+1/-1", "above_valence_band_eV": 0.46, "below_conduction_band_eV": 2.87}], "formation_energy_with_fermi_level_at_valence_band_top_eV": {"+1": 2.83, "-1": 3.75}, "formation_energy_with_fermi_level_in_mid_gap_eV": 2.09, "growth_for_these_energies": {"chemical_potentials_from_elements_at_0_K_eV": {"Er": 0.0, "Ti": 0.0}}, "further_charges_may_be_stable": true}, "bader_charges": {"method": "Bader's partition of r²SCAN's density in our DFT code, on VASP's structures and spins, in units of e. They are usually much smaller than formal charges.", "by_the_cell's_charge": {"+1": {"atom_that_it_replaces": 2.34, "nearest_neighbours": [{"element": "O", "count": 6, "mean_charge": -1.24, "in_the_perfect_crystal": -1.32}]}, "−1": {"guest": 2.11, "atom_that_it_replaces": 2.34, "nearest_neighbours": [{"element": "O", "count": 6, "mean_charge": -1.34, "in_the_perfect_crystal": -1.32}]}}}, "second_code": {"method": "Our DFT code repeated the stable states in r²SCAN as single points on VASP's structures and spins, with its own PAW files and its own energies of the elements. It then searched each for a lower electronic state, with the spin free and the atoms held. The structures, the band edges, any change in a larger supercell and any hydrogen-like estimate are taken from the first calculation, so those aren't checked.", "levels_above_valence_band": {"(+1/−1)": {"VASP_eV": 0.46, "dft_eV": 0.53, "difference_as_percent_of_the_gap": 2.0}}, "formation_energy_from_the_elements_in_mid_gap": {"VASP_eV": 1.52, "dft_eV": 2.09, "difference_as_percent": 37.4}, "search_by_charge": {"+1": "It found no state more than 0.05 eV lower.", "−1": "It found no state more than 0.05 eV lower."}}}, "HSE06": {"method": {"name": "HSE06 supercell at one k-point, with the atoms relaxed from where r²SCAN left them after a search in PBEsol, and corrected for its size, with r²SCAN's changes of energy in a larger supercell of 130 atoms, with the 4f electrons of Er held in the core, as many as Er³⁺ has", "program": "Our DFT code, after the semilocal runs in VASP 6.6.1, with our own scripts for the search, the relaxations and the size correction", "known_error": "As it's run here, 22 levels of single acceptors were 0.12 eV from measured ones on average, or 29% of their mean depth. It gave no value for 2 more, which may be the harder ones. The tests of the method as it's run here weren't blind: the calculation, and our rules for which values count, were refined after results on those cases had been seen, though nothing was fitted to them. Any level at which the 4f shell of Er gains or loses an electron is missing, and so is any charge that needs one."}, "values": {"host_band_gap_eV": 3.33, "stable_charges": [1, -1], "transition_levels": [{"charges": "+1/-1", "rests_on": "a bond between the host's own O atoms, which the guest hardly binds or doesn't bind, in the structure that was found", "above_valence_band_eV": 0.6, "below_conduction_band_eV": 2.73}], "further_charges_may_be_stable": true}}, "DD-RSH-CAM": {"method": {"name": "DD-RSH-CAM supercell at one k-point, with the atoms relaxed from where r²SCAN left them after a search in PBEsol, and corrected for its size, with r²SCAN's changes of energy in a larger supercell of 130 atoms, with the 4f electrons of Er held in the core, as many as Er³⁺ has", "program": "Our DFT code, after the semilocal runs in VASP 6.6.1, with our own scripts for the search, the relaxations and the size correction", "known_error": "As it's run here, 20 levels of single acceptors were 0.53 eV from measured ones on average, or 122% of their mean depth, and mostly too deep. We count that as a miss. It gave no value for 4 more, which may be the harder ones. The tests of the method as it's run here weren't blind: the calculation, and our rules for which values count, were refined after results on those cases had been seen, though nothing was fitted to them. Any level at which the 4f shell of Er gains or loses an electron is missing, and so is any charge that needs one."}, "values": {"host_band_gap_eV": 4.27, "stable_charges": [1, -1], "transition_levels": [{"charges": "+1/-1", "rests_on": "a bond between the host's own O atoms, which the guest hardly binds or doesn't bind, in the structure that was found", "above_valence_band_eV": 1.11, "below_conduction_band_eV": 3.16}], "further_charges_may_be_stable": true}}}, "formation_energy_from_the_elements_in_mid_gap": {"about": "The guest comes from its element at 0 K, and any atom that it replaces returns to its own, so no compound limits their chemical potentials. The Fermi level is in the middle of HSE06's gap, and each method has its own lowest charge there. The elements have r²SCAN's structures and magnetic orders in each method, but for weak moments and moves worth under 0.05 eV, and any change that r²SCAN found in a larger supercell is added in each. Unless it's noted otherwise, the r²SCAN and rev-vdW-DF2 values are VASP's, shifted by our DFT code's difference from it on single points in r²SCAN. The HSE06 value comes from the same code and supercells as its levels, with no dispersion forces. The rev-vdW-DF2 value comes from single points in VASP on r²SCAN's structures and spins, at each charge within 0.5 eV of the lowest in r²SCAN. HSE06's and rev-vdW-DF2's formation energies haven't been checked against measurements. HSE06's value rests on elemental Ti, and a hybrid is poorly suited to a metal with partly filled d bands. The shift of VASP's values is 0.57 eV upwards. The 4f electrons of Er are held in the core, in the metal too, which may move all these values alike by some tenths of an eV.", "r²SCAN": {"program": "VASP, shifted towards our DFT code", "charge": -1, "energy_eV": 2.09}, "HSE06": {"program": "our DFT code", "charge": -1, "energy_eV": 2.07, "by_charge_with_fermi_level_at_valence_band_top_eV": {"+1": 2.54, "−1": 3.74}}, "rev-vdW-DF2": {"program": "VASP, shifted towards our DFT code", "charge": -1, "energy_eV": 2.08}, "agreement": {"on_the_sign": "they agree", "spread_eV": 0.02, "spread_as_percent_of_the_mean_size": 1}}, "explaining_quantities": {"about": "These are for the first supercell, and the charges that came out stable, except those whose energy is only an estimate. Each functional relaxes from the last one's structure, and stops once it's predicted to gain under 8 meV more (16 in r²SCAN, after its first step), so distances may be a few hundredths of an Å off its own minimum, or still the last one's. One k-point can split bonds that should be equal, by as much as 6% for a soft centre in a narrow gap, and so a splitting of that size doesn't show a real distortion. A guest's move off its site may be false too. Orbitals are Kohn–Sham ones at the supercell's one k-point, which misses the band edges, and count from that functional's own valence-band top with no correction for the cell's charge, so they aren't transition levels. The nearest atoms needn't all be bonded.", "host_band_edges_on_r²SCAN's_structure_with_the_mean_potentials_aligned": {"r²SCAN": {"valence_band_top_eV": 0.0, "conduction_band_bottom_eV": 2.24}, "HSE06": {"valence_band_top_eV": -0.7, "conduction_band_bottom_eV": 2.63}}, "r²SCAN": {"moments_and_shares": "within VASP's atomic spheres", "nearest_atoms_of_the_replaced_atom_Å": {"O": [1.95, 1.95, 1.95, 1.95, 1.95, 1.95]}, "by_charge": {"+1": {"nearest_atoms_Å": {"O": [2.1, 2.11, 2.11, 2.12, 2.14, 2.37]}, "guest_off_its_site_Å": 0.12, "largest_move_of_a_host_atom_Å": 0.98, "the_cell's_moment_μB": 0, "highest_filled_orbital": {"eV": -0.36, "percent_on_the_guest": 0}, "lowest_empty_orbital": {"eV": 2.7, "percent_on_the_guest": 4}}, "-1": {"nearest_atoms_Å": {"O": [2.12, 2.11, 2.12, 2.12, 2.12, 2.12]}, "guest_off_its_site_Å": 0.0, "largest_move_of_a_host_atom_Å": 0.37, "the_cell's_moment_μB": 0, "highest_filled_orbital": {"eV": -0.38, "percent_on_the_guest": 0}, "lowest_empty_orbital": {"eV": 2.74, "percent_on_the_guest": 1}}}}, "HSE06": {"moments_and_shares": "Hirshfeld's and Voronoi's, in our DFT code", "nearest_atoms_of_the_replaced_atom_Å": {"O": [1.95, 1.95, 1.95, 1.95, 1.95, 1.95]}, "by_charge": {"+1": {"nearest_atoms_Å": {"O": [2.14, 2.16, 2.4]}, "guest_off_its_site_Å": 0.12, "largest_move_of_a_host_atom_Å": 1.0, "the_cell's_moment_μB": 0, "highest_filled_orbital": {"eV": -0.39, "percent_on_the_guest": 0}, "lowest_empty_orbital": {"eV": 3.94, "percent_on_the_guest": 1}}, "-1": {"nearest_atoms_Å": {"O": [2.14, 2.14, 2.14, 2.14, 2.15, 2.15]}, "guest_off_its_site_Å": 0.0, "largest_move_of_a_host_atom_Å": 0.37, "the_cell's_moment_μB": 0, "highest_filled_orbital": {"eV": -0.4, "percent_on_the_guest": 0}, "lowest_empty_orbital": {"eV": 3.89, "percent_on_the_guest": 1}}}}, "DD-RSH-CAM": {"moments_and_shares": "Hirshfeld's and Voronoi's, in our DFT code", "nearest_atoms_of_the_replaced_atom_Å": {"O": [1.95, 1.95, 1.95, 1.95, 1.95, 1.95]}, "by_charge": {"+1": {"nearest_atoms_Å": {"O": [2.14, 2.17, 2.42]}, "guest_off_its_site_Å": 0.1, "largest_move_of_a_host_atom_Å": 0.99, "the_cell's_moment_μB": 0, "highest_filled_orbital": {"eV": -0.39, "percent_on_the_guest": 0}, "lowest_empty_orbital": {"eV": 4.89, "percent_on_the_guest": 1}}, "-1": {"nearest_atoms_Å": {"O": [2.14, 2.14, 2.15, 2.15, 2.15, 2.15]}, "guest_off_its_site_Å": 0.0, "largest_move_of_a_host_atom_Å": 0.35, "the_cell's_moment_μB": 0, "highest_filled_orbital": {"eV": -0.39, "percent_on_the_guest": 0}, "lowest_empty_orbital": {"eV": 4.86, "percent_on_the_guest": 1}}}}}, "structure": {"host": {"relaxed_in": "r²SCAN", "relaxed_by": "our DFT code", "cell": {"a": 3.907}, "sites": [["Sr", "1a", 0, 0, 0], ["Ti", "1b", 0.5, 0.5, 0.5], ["O", "3c", 0, 0.5, 0.5]], "starting_structure": "a measured one from the Crystallography Open Database"}, "defect_in_r²SCAN": {"supercell_vectors_Å": [[3.907, 7.813, 3.907], [3.907, 3.907, -7.813], [-3.907, 7.813, -3.907]], "the_16_nearest_atoms_from_the_guest_by_charge_Å": {"+1": [["O", 0.25, 2.06, 0.33], ["O", 0.1, 0.18, -2.1], ["O", 2.1, -0.16, 0.04], ["O", -0.1, -0.35, 2.09], ["O", -0.15, -2.12, -0.23], ["O", -2.21, 0.84, -0.11], ["Sr", 2.01, 1.91, -1.94], ["Sr", -1.86, 2.0, 2.08], ["Sr", 2.01, -2.03, -1.93], ["Sr", 2.11, 1.88, 1.99], ["Sr", 2.09, -2.02, 1.93], ["Sr", -1.83, 1.99, -2.24], ["Sr", -1.85, -2.19, 2.05], ["Sr", -1.91, -2.1, -2.09], ["O", -3.42, 1.73, -0.21], ["Ti", 0.06, 3.84, -0.04]], "-1": [["O", 0.24, 0.16, -2.1], ["O", -0.25, -0.16, 2.09], ["O", 0.28, -2.1, -0.15], ["O", -0.27, 2.1, 0.16], ["O", -2.1, -0.26, -0.22], ["O", 2.1, 0.26, 0.21], ["Sr", -1.97, 1.97, -1.97], ["Sr", 1.98, -1.98, 1.96], ["Sr", -1.98, -2.0, 1.95], ["Sr", 2.0, 2.0, -1.97], ["Sr", -1.99, 1.97, 2.0], ["Sr", 2.0, -1.97, -2.01], ["Sr", 1.97, 2.01, 2.0], ["Sr", -1.97, -2.0, -2.02], ["Ti", 0.0, 0.0, 3.92], ["Ti", -3.92, 0.0, -0.02]]}}}, "notes": {"on all the methods": ["The perfect crystal gains by a distortion that a defect or a carrier set off in another calculation, so it is probably unstable at 0 K. These numbers count from the undistorted form, and a state whose cell has taken up that distortion comes out too low.", "Charges from +1 to −1 were calculated, in a supercell of 60 atoms whose images lie 9.6 Å apart. There, at one mean-value k-point, away from Γ, VASP relaxed 33 defect structures with PBEsol, and then, with r²SCAN, the best at each charge that the defect held. A relaxation stops, often at its first step in the second functional, once it is predicted to gain under 4 meV more in the first or 8 meV in the second (16 after its first step), and that gain is counted. One that runs out of steps may have up to 50 meV left. The size correction (after Kumagai and Oba) uses a static permittivity taken as over 200. In our DFT code's perturbation theory with r²SCAN a polar vibration is imaginary, at 91i cm⁻¹, so the crystal has no static permittivity of its own, and that vibration is taken as real and very soft. Of the structures in PBEsol, 16 began from random distortions, at charges of +1 and −1, and twelve of these came to no usable end. Where PBEsol left other forms near the best there, the lowest few were relaxed in r²SCAN too. Last, at +1, five in PBEsol began with two of the host's O atoms joined, which led to a lower state at a charge of +1. That stage, with its finds carried to nearby charges, lowered the first supercell's own state by 0.77 eV at +1.", "The 4f electrons of Er are held in the core, so any band edge, level or trapping that they would bring is left out.", "The search didn't go past a charge of +1, at which two O are bonded to each other. Such a state can often take a further hole, so a higher charge may be stable.", "This Er has no valence electron left to give once the defect's charge is −1, so at +1 the further holes are on the host's atoms.", "Only the nearest neighbours are listed, so longer bonds may be left out.", "Every value leaves out spin–orbit coupling, which in r²SCAN narrows the host's gap by 0.02 eV (1%).", "The host was relaxed with its symmetry kept. On a coarser k-mesh that both codes took, VASP's gap with the supercell's PAW files differs from our DFT code's in HSE06 by −0.077 eV (−2.3%), and in DD-RSH-CAM by −0.089 eV (−2.1%). The conduction-band bottom is set by our DFT code's gap, so depths below it from VASP's cells would change by as much against VASP's own.", "DD-RSH-CAM's share of exact exchange comes from the electronic permittivity in r²SCAN, and wasn't made self-consistent. Fitted to the screening in the random-phase approximation on r²SCAN's bands, its inverse range is 1.43 Å⁻¹.", "The search can still miss a lower structure. In 91 settled defects of a random sample, twelve further random starting structures at each charge that they held lowered the least energy at some Fermi level by over 0.1 eV in 11, in r²SCAN's first supercell. The median of those falls was 0.4 eV (17% of the gap), and the largest 1.9 eV. Counting unstable charges too, 27 of 424 states fell by over 0.1 eV. This record's values include no such further random structures.", "To scale any error here, 0.1 eV is 3% of this crystal's gap in HSE06. The tests and other runs of ours that the methods' notes cite mostly used earlier builds of the programs."], "on r²SCAN": ["Aligned by the mean electrostatic potential, HSE06's valence-band top lies 0.70 eV below r²SCAN's, and its conduction-band bottom 0.39 eV above r²SCAN's, whose gap is 2.24 eV with the supercell's settings. Unless it is said below, a deep level stays put while those edges move, so its depth changes by that edge's shift.", "With r²SCAN, VASP also relaxed the states that are stable or nearly so in a larger supercell, of 130 atoms whose images lie 12.4 Å apart, and corrected them likewise. That changed their energies by −0.25 eV at +1, −0.15 eV at 0 with the hole trapped and −0.11 eV at −1. The results include those changes, while the structures and the relaxation that follows a capture are the first cell's. Any other charge takes the change of the nearest one that was repeated without a trapped carrier. Counting from the valence-band top, the first cell alone gave (+1/−1) at 0.39 eV. A still larger cell might move the formation energy by up to as much again, either way.", "The level (+1/−1) takes more than one electron at once (negative U), and there the charge 0 lies 0.15 eV higher with its hole self-trapped (and its self-interaction taken out).", "At a charge of −1, it has 6 O at 2.12 Å, where Ti had 6 O at 1.95 Å. At a charge of +1, it has 6 O at 2.10 to 2.37 Å, where Ti had 6 O at 1.95 Å, and one O atom has moved 1.0 Å off its site, and two O have formed a bond of 1.51 Å.", "The following capture's numbers are only for information, and aren't settled, since one of its two states is never stable. At a charge of 0 the defect can capture an electron from the conduction-band bottom, which frees 3.02 eV. The atoms then move, by 2.8 amu^½ Å in mass-weighted distance, and give 1.16 eV to phonons, so the emission peaks at 1.86 eV. Of that relaxation, 0.35 eV is the correction for the cell's size, mostly for the ions' polarisation beyond it. The motion and its forces are only those within the cell. By the forces that set off that motion, the phonons' mean energy is 60 meV, and so the Huang–Rhys factor is 19. That makes the band 0.62 eV wide at half its height in the cold, and 0.69 eV at 300 K. The two states' parabolas cross 0.75 eV up, which is the classical barrier to capture without light. Any error in HSE06's gap passes into these energies. This capture is at the level (0/−1), 0.31 eV above the valence-band top and 3.02 eV below the conduction-band bottom. That isn't among the levels above, since the state at a charge of 0 misses being stable by 0.15 eV where it comes nearest. In that state the hole traps itself. It is shared by two O, which close from 2.66 to 2.35 Å and hold 50% and 23% of its orbital.", "With the Fermi level at the valence-band top, the formation energy is 3.44 eV at a charge of 0. By these runs that charge is never stable.", "The level (+1/−1) lies inside r²SCAN's own valence band, and would leave the gap if it moved with that edge to HSE06's. In such a compound of Ti, HSE06's gap may be too wide as well as too narrow, and the levels' depths err with it. The edges' error also passes into the formation energies of charged states, and of those with a shallow or localised carrier.", "The formation energies count from the elements at 0 K, and not from a real growth, since a compound that limits that is held out so that predictions can be checked on it. So they don't tell how readily the defect forms, and may be below zero.", "Between the charges +1 and −1 this Er's Bader charge changes by only 0.02 e, so the carriers that make that difference probably lie mostly on the host's atoms."], "on HSE06": ["Our DFT code then relaxed the perfect cell and three of the defect's structures in HSE06, on the same lattice. The perfect cell's atoms hardly moved. The valence-band top is the perfect cell's highest level, moved by HSE06's step from its k-point to the true top, and the gap of 3.3 eV is HSE06's by our DFT code.", "At each structure's end our DFT code searched for a lower electronic state, with the net spin free. The atoms were held in that search, so it can miss a state that is lower only once they have moved. For the states that count it found none more than 0.03 eV lower.", "With r²SCAN, VASP also relaxed the states that are stable or nearly so in a larger supercell, of 130 atoms whose images lie 12.4 Å apart, and corrected them likewise. That changed their energies by −0.25 eV at +1, −0.15 eV at 0 and −0.11 eV at −1. HSE06 wasn't run in that cell, and its energies at those charges are given the same changes. Any other charge takes the change of the nearest one that was repeated without a trapped carrier. Where its own hole is spread and not trapped, that state takes the change of the one without it.", "As the Fermi level rises through the gap, the defect's charge goes from +1 to −1. (+1/−1) lies 0.60 eV above the valence-band top and 2.73 eV below the conduction-band bottom. It takes more than one electron at once (negative U), and there the charge 0 lies 0.35 eV higher.", "Counting from the valence-band top, the study from r²SCAN's energies, in the same gap, has (+1/−1) at 0.46 eV.", "At a charge of −1, it has 6 O at 2.14 Å, where Ti had 6 O at 1.95 Å.", "The defect's own relaxation in HSE06 gained 0.12 eV at +1, 0.08 eV at 0 and 0.07 eV at −1.", "The following capture's numbers are only for information, and aren't settled, since one of its two states isn't counted as stable. At a charge of 0 the defect can capture an electron from the conduction-band bottom, which frees 3.08 eV. The atoms then move, by 2.9 amu^½ Å in mass-weighted distance, and give 1.35 eV to phonons, so the emission peaks at 1.72 eV. Of that relaxation, 0.30 eV is the correction for the cell's size, mostly for the ions' polarisation beyond it. The motion and its forces are only those within the cell. By the forces that set off that motion, the phonons' mean energy is 62 meV, and so the Huang–Rhys factor is 22. That makes the band 0.68 eV wide at half its height in the cold, and 0.75 eV at 300 K. The two states' parabolas cross 0.55 eV up, which is the classical barrier to capture without light. Any error in HSE06's gap passes into these energies. This capture is at the level (0/−1), 0.25 eV above the valence-band top and 3.08 eV below the conduction-band bottom. That isn't among the levels above, since the state at a charge of 0 misses being stable by 0.35 eV where it comes nearest. In that state, with one unpaired electron and 60% of the atoms' spin on one O, it has 6 O at 2.14 to 2.19 Å, where Ti had 6 O at 1.95 Å.", "In such a compound of Ti, HSE06's gap may be too wide as well as too narrow, and the levels' depths err with it.", "At a charge of +1, some of the holes are in a bond between the host's own O atoms. In HSE06 the lowest such bond that we found in the perfect crystal, calculated likewise, has its own level (+2/0) 0.53 eV above the valence-band top. The defect's state in HSE06 lies only 0.14 eV lower than it would with such holes in such bonds far away, so the level (+1/−1) is nearly the host's own."], "on DD-RSH-CAM": ["Our DFT code then relaxed the perfect cell and three of the defect's structures in DD-RSH-CAM, on the same lattice. The perfect cell's atoms hardly moved. The valence-band top is the perfect cell's highest level, moved by DD-RSH-CAM's step from its k-point to the true top, and the gap of 4.3 eV is DD-RSH-CAM's by our DFT code. DD-RSH-CAM's share of exact exchange falls from 100% at short range to 18% at long range, which is the inverse of the crystal's electronic permittivity, and is half way between at 0.3 Å. Where a band edge is made of d levels whose shell isn't full, DD-RSH-CAM's gap can be far too wide: by 1 to 3 eV in the monoxides from MnO to NiO (Liu et al., 2020, J. Phys.: Condens. Matter 32, 015502). In our tests it is 0.7 eV too wide in TiO₂, whose shell is empty, and in LiCoO₂, whose cobalt has no moment, it is 6.5 eV where HSE06 gives 4.2.", "At each structure's end our DFT code searched for a lower electronic state, with the net spin free. The atoms were held in that search, so it can miss a state that is lower only once they have moved. For the states that count it found none more than 0.03 eV lower.", "With r²SCAN, VASP also relaxed the states that are stable or nearly so in a larger supercell, of 130 atoms whose images lie 12.4 Å apart, and corrected them likewise. That changed their energies by −0.25 eV at +1, −0.15 eV at 0 and −0.11 eV at −1. DD-RSH-CAM wasn't run in that cell, and its energies at those charges are given the same changes. Any other charge takes the change of the nearest one that was repeated without a trapped carrier. Where its own hole is spread and not trapped, that state takes the change of the one without it.", "As the Fermi level rises through the gap, the defect's charge goes from +1 to −1. (+1/−1) lies 1.11 eV above the valence-band top and 3.16 eV below the conduction-band bottom. It takes more than one electron at once (negative U), and there the charge 0 lies 0.21 eV higher.", "Counting from the valence-band top, the study from r²SCAN's energies, in HSE06's gap of 3.3 eV, has (+1/−1) at 0.46 eV. That puts (+1/−1) 2.87 eV below HSE06's conduction-band bottom.", "At a charge of −1, it has 6 O at 2.15 Å, where Ti had 6 O at 1.95 Å.", "The defect's own relaxation in DD-RSH-CAM gained 0.23 eV at +1, 0.19 eV at 0 and 0.15 eV at −1.", "The following capture's numbers are only for information, and aren't settled, since one of its two states isn't counted as stable. At a charge of 0 the defect can capture an electron from the conduction-band bottom, which frees 3.37 eV. The atoms then move, by 3.1 amu^½ Å in mass-weighted distance, and give 1.39 eV to phonons, so the emission peaks at 1.98 eV. Of that relaxation, 0.29 eV is the correction for the cell's size, mostly for the ions' polarisation beyond it. The motion and its forces are only those within the cell. By the forces that set off that motion, the phonons' mean energy is 61 meV, and so the Huang–Rhys factor is 23. That makes the band 0.69 eV wide at half its height in the cold, and 0.76 eV at 300 K. The two states' parabolas cross 0.70 eV up, which is the classical barrier to capture without light. Any error in DD-RSH-CAM's gap passes into these energies. This capture is at the level (0/−1), 0.90 eV above the valence-band top and 3.37 eV below the conduction-band bottom. That isn't among the levels above, since the state at a charge of 0 misses being stable by 0.21 eV where it comes nearest. In that state, with one unpaired electron and 69% of the atoms' spin on one O, it has 6 O at 2.15 to 2.19 Å, where Ti had 6 O at 1.95 Å.", "At a charge of +1, some of the holes are in a bond between the host's own O atoms. In DD-RSH-CAM the lowest such bond that we found in the perfect crystal, calculated likewise, has its own level (+2/0) 1.04 eV above the valence-band top. The defect's state in DD-RSH-CAM lies only 0.13 eV lower than it would with such holes in such bonds far away, so the level (+1/−1) is nearly the host's own."]}, "run_times": ["HSE06 single point, with a search for lower states, in our DFT code, 2 runs (60 atoms): 122 to 207 s each on 8 vCPUs (AMD EPYC).", "HSE06 relaxation, with a search for lower states, in our DFT code, 5 runs (60 atoms): 83 to 1,682 s each on 8 vCPUs (AMD EPYC, Intel Xeon).", "HSE06 band edges of the host in our DFT code (5 atoms): 6 s on 16 vCPUs (AMD EPYC).", "DD-RSH-CAM single point, with a search for lower states, in our DFT code, 2 runs (60 atoms): 204 to 386 s each on 8 vCPUs (AMD EPYC).", "DD-RSH-CAM relaxation, with a search for lower states, in our DFT code, 4 runs (60 atoms): 120 to 1,762 s each on 8 vCPUs (AMD EPYC, Intel Xeon).", "DD-RSH-CAM band edges of the host in our DFT code (5 atoms): 7 s on 16 vCPUs (AMD EPYC).", "HSE06 single point of a reference in our DFT code, 2 runs (2 atoms): 30 to 37 s each on 8 vCPUs (AMD EPYC).", "r²SCAN single point, with a search for lower states, in our DFT code, 3 runs (60 atoms): 32 to 277 s each on 8 vCPUs (AMD EPYC, Intel Xeon).", "r²SCAN single point of a reference in our DFT code, 2 runs (2 atoms): 5 to 6 s each on 8 vCPUs (AMD EPYC)."]}